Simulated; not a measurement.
{"formula": "MgHf3Pd4", "space_group": "P4/mmm", "property": "optical response and colour of a metal", "method": {"name": "r²SCAN", "program": "dft", "known_error": "In our tests on 21 metals, its reflectance near 633 nm missed the measured one by 4 percentage points in the median, but by 19 to 28 in copper, TiN and AuAl₂, and in an earlier test by 38 in VN."}, "notes": ["The spectrum is that of independent particles, without local fields or spin–orbit coupling. The free electrons' damping isn't calculated, but taken as 0.1 eV. The transitions between bands are smeared by 0.1 eV, and their lifetimes, which would smooth peaks and dips, are left out.", "A reflectance is a flat surface's at normal incidence, and the colour is that of its mirror reflection in daylight. They and ε are means over polarisations. The film is free-standing and has that mean ε, and the sunlight is AM1.5G. The sphere is far smaller than the wavelength, and a value for a range is a mean over photon energy.", "The lowest plasmon is taken as the first energy at which ε₁ rises through zero with an ε₂ under 2, or under 5 if that zero is sharp. The strongest peak of energy loss can lie far higher. Over 8 eV ε₁ often grazes zero, so the plasmon can be many eV wide, and another zero could have counted. Its energy hasn't been tested against measurement."], "values": {"unscreened_plasma_energy_of_free_electrons_eV": 5.33, "least_unscreened_plasma_energy_over_polarisations_eV": 5.22, "polarisation_of_plasmon_and_onset": "none, as they are those of the mean ε", "lowest_plasmon_eV": 12.14, "interband_onset_eV": null, "reflectance_percent": {"450 nm": 31, "550 nm": 38, "633 nm": 51, "650 nm": 55}, "permittivity_at_633_nm": {"ε1": -3.8, "ε2": 6.7}, "interband_ε2": {"0.5 eV": 87, "0.75 eV": 33, "1 eV": 20, "1.25 eV": 11, "1.5 eV": 9.3, "2 eV": 6.3, "3 eV": 7.2, "5 eV": 10}, "plasmonic_quality_−ε1/ε2_at_633_nm": 0.56, "colour_CIELAB": {"L*": 69, "a*": 6, "b*": 9, "C*": 11}, "sunlight_absorbed_by_an_opaque_piece_percent": 38, "daylight_through_a_10_nm_film_percent": 50, "width_of_hyperbolic_range_eV": 0.0, "absorption_of_a_small_sphere_in_water_um2_per_um3": {"400 to 700 nm": 27, "700 to 1350 nm": 6.4}, "mean_interband_ε2_from_800_to_2500_nm": 26}, "structure": {"cell": {"a": 4.686, "c": 6.457}, "sites": [["Mg", "1a", 0, 0, 0], ["Hf", "1b", 0, 0, 0.5], ["Hf", "1c", 0.5, 0.5, 0], ["Hf", "1d", 0.5, 0.5, 0.5], ["Pd", "4i", 0, 0.5, 0.2549]], "relaxed_in": "r²SCAN", "starting_structure": "a calculated one from the Alexandria database"}, "ground_state": {"method": "r²SCAN", "program": "dft", "energy_above_hull_meV_per_atom": 58, "magnetic_order": "none"}, "notes_on_the_results": {"notes": ["The free electrons' plasma energy is 5.33 eV (5.2 across c and 5.6 along c). The mean ε₁ first rises through zero at 2.30 eV, but with an ε₂ of 7.4 that is too damped to count as a plasmon. The lowest zero that is sharp, or has little loss, is the plasmon at 12.14 eV.", "Up to 8 eV, the mean ε₂ of the transitions between bands has a local peak of 12 at 4.6 eV. It is already over 1 at 0.3 eV, the lowest energy that is looked at, so no onset is given. A clear window, in which it stays under 1 just above the plasmon, is looked for only where the plasmon lies under 5 eV.", "At 633 nm, depending on the polarisation, it reflects 50% across c and 53% along c, a contrast of 2 points by the unrounded values.", "Between 0.5 and 5 eV, a small sphere of it in water absorbs with its most prominent peak at 2.00 eV, where its cross-section for each volume is 32 μm² per μm³ and ε is −2.8 + 6.3i for the polarisation that absorbs most. By 5 eV that cross-section has risen further, to 41. The sphere's plasmon needs ε₁ near −3.5 and a small ε₂.", "From 2.21 eV to 2.53 eV, ε₁ is negative for one polarisation and positive for another, and that is the widest of several such stretches. But to count as hyperbolic it has to be larger in size than ε₂ in both, and no such range is 0.05 eV wide. Within that stretch it comes nearest at 2.35 eV, where ε is 0.76 + 7.2i across c and −0.82 + 7.9i along c."]}, "run_times": {"this_property": ["r²SCAN single point with independent-particle optics (8 atoms, 400 k-points, 100-point k-mesh for the optics, 161 bands, k·p interpolation between the k-points): 65 s on 4 vCPUs (AMD EPYC)."]}}